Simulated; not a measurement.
{"formula": "VSe2", "space_group": "P-3m1", "property": "a calculation that gave no result", "of": "the optical frequencies, with the atoms that move in each", "method": {"name": "lattice dynamics at Γ, starting from the crystal as relaxed in HSE06", "program": "our DFT code", "in_general": "The harmonic frequencies at the zone centre of the primitive cell are calculated in the ground state's own method and magnetic order, for a metal or an insulator. They leave out the longitudinal shift, anharmonicity and the rest of the zone, so they can't show that a crystal is stable. Against 15 or more crystals' measurements, r²SCAN's and HSE06's highest frequency was typically 2 or 3% off, more if soft. Our DFT code gives the force constants, or VASP the forces on displaced atoms, from which our own scripts take them. The scripts impose the crystal's symmetry and the acoustic sum rule, and find the modes."}, "notes": ["Its times may leave out other runs that it had begun."], "structure": {"cell": {"a": 3.434, "c": 6.877}, "sites": [["V", "1a", 0, 0, 0], ["Se", "2d", "1/3", "2/3", 0.2221]], "relaxed_in": "HSE06", "starting_structure": "a calculated one from the Materials Project"}, "notes_on_the_results": {"notes": ["It was stopped before it finished."]}, "run_times": {"this_calculation": ["Our DFT code, HSE06 finite-difference Γ-point phonons with their ground state, unfinished (6 atoms, 768 k-points, spin-polarised): 14 h on 32 vCPUs (Intel Xeon)."]}}